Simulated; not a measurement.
{"material": "amorphous La₇₀Al₂₃Hf₇ oxynitride with 17% N", "family": "amorphous high-κ oxides", "design": {"base": "La", "second": "Al", "second_percent": 23, "third": "Hf", "third_percent": 7, "fourth": null, "fourth_percent": 0, "nitrogen": 17}, "nominal_atomic_percent": {"Al": 9.52, "Hf": 2.9, "La": 28.99, "N": 9.96, "O": 48.63}, "method": "One cell of this glass, which learned potentials quenched from the melt and DFT then relaxed. One cell's values scatter about the glass's. Springs kept the hot anions from pairing. So fast a quench leaves more disorder than a real glass has, and the composition may really crystallise or unmix. VASP then calculated the cells in r²SCAN+rVV10 at one k-point, without spin. A cell counts as relaxed if no force is over 0.15 eV/Å. A learned potential proposes how the ions follow a strain or a field, and directions in which it slides are pinned. That can leave one cell's modulus a fifth too high. The moduli are Voigt's averages, an upper bound. Neighbours are counted within 1.32 times the cation's usual distance to its three nearest anions, and their means are over the cations. The mean bond length averages each kind of bond's median. The formation energy is from the elements' crystals and molecules, whose runs had their own cutoff and k-meshes, with no correction. The electrons' responses are plain r²SCAN's. The spectrum is of independent electrons on a finer mesh, with the empty bands raised by HSE06's shift. Tauc's line is fitted where α is 30,000 to 200,000 per cm, and no gap is given where it ends well below the cells' lowest transitions. The index is at 633 nm, from ε∞ in a finite field, with that spectrum's dispersion.", "check_against_measurements": {"summary": "Against measurements on dense films and bulk glasses of oxides and oxynitrides, this method's mean error, and its root-mean-square error in a change, were: density 1% low and 5% (45 cases); Young's modulus 18% low and 21% (29 cases); index 1% high and 3% (34 cases); dielectric constant κ 3% low and 37% (76 cases); Tauc gap 13% low and 23% (31 cases, and 1 with no value). Over amorphous materials of all sorts, they were 1% high and 2% for 50 bond lengths, and 1% high and 13% for 53 coordination numbers. No formation energy or thermal conductivity was compared.", "properties": {"density": {"bar": "met", "least_change_taken_as_resolved": "12%"}, "Young's modulus": {"bar": "missed, with an error in a change of 21% (23% among films), against a bar of 11% and 64% for predicting no change", "least_change_taken_as_resolved": "26%"}, "refractive index": {"bar": "missed, with an error in a change of 4.1% among films, against a bar of 3.5% and 19% for predicting no change", "least_change_taken_as_resolved": "7%"}, "dielectric constant κ": {"bar": "missed, with an error in a change of 37% (45% among films), against a bar of 15% and 90% for predicting no change", "least_change_taken_as_resolved": "57%"}, "Tauc gap": {"bar": "missed, with an error in a change of 23%, against a bar of 9% and 39% for predicting no change", "least_change_taken_as_resolved": "26%"}, "mean bond length": {"bar": "missed, with an error in a change of 2.7% among films, against a bar of 2% and 22% for predicting no change", "least_change_taken_as_resolved": "4%"}, "mean coordination number": {"bar": "missed, with an error in a change of 13% (15% among films), against a bar of 10% and 69% for predicting no change", "least_change_taken_as_resolved": "17%"}}}, "known_limit": "In the comparison with measurements, five of nine films with much La or Zr had a calculated κ of 1.6 to 1.8 times the measured one, though two of LaLuO₃ had a third too little. So a rise in κ that comes from adding either may not be real.", "atoms_in_the_cell": {"Al": 10, "Hf": 3, "La": 28, "N": 10, "O": 48}, "density_g_per_cm3": 5.928, "youngs_modulus_gpa": 79.329, "mean_coordination": 5.707, "mean_bond_length_angstrom": 2.346, "formation_energy_ev_per_atom": -3.175, "static_dielectric_constant": 25.879, "refractive_index": 2.122, "tauc_gap_ev": 3.591, "bulk_modulus_gpa": 84.724, "shear_modulus_gpa": 29.513, "electronic_dielectric_constant": 4.31, "hse06_gap_between_levels_at_gamma_ev": 3.427, "failures": [], "structure_from_the_learned_potential": {"cubic_cell_side_angstrom": 11.622, "positions_angstrom": {"Al": [[2.485, 0.39, 5.964], [0.431, 2.989, 6.101], [9.505, 2.493, 4.449], [9.21, 10.135, 7.553], [4.702, 0.876, 7.979], [9.688, 1.604, 7.608], [5.452, 6.906, 8.897], [6.049, 9.654, 7.951], [1.985, 5.117, 11.526], [0.373, 1.266, 0.146]], "Hf": [[3.158, 9.557, 8.228], [2.826, 2.981, 1.269], [11.073, 5.556, 5.289]], "La": [[11.438, 7.024, 8.942], [1.663, 2.708, 8.706], [7.424, 0.615, 9.66], [11.541, 10.554, 9.713], [9.058, 0.456, 1.166], [7.181, 0.021, 4.966], [0.653, 9.188, 5.985], [11.273, 7.178, 1.078], [3.099, 5.816, 3.149], [2.767, 9.174, 2.994], [3.1, 7.728, 11.161], [8.099, 5.702, 3.606], [8.352, 8.38, 10.766], [8.402, 6.957, 7.149], [7.392, 3.708, 6.971], [6.492, 2.898, 1.806], [5.968, 6.348, 0.896], [8.783, 4.224, 10.549], [5.289, 8.276, 5.163], [4.827, 3.983, 9.603], [9.252, 8.868, 3.772], [6.29, 9.637, 1.712], [2.812, 6.105, 6.828], [0.326, 11.604, 3.029], [4.149, 3.198, 5.417], [4.066, 0.57, 3.085], [10.912, 3.752, 2.084], [3.453, 0.132, 10.939]], "N": [[6.553, 5.512, 8.237], [8.972, 5.091, 5.786], [2.23, 11.318, 4.288], [9.409, 0.051, 8.507], [7.941, 7.822, 1.566], [5.0, 10.893, 8.863], [1.117, 6.462, 10.786], [1.642, 1.422, 1.476], [4.877, 8.224, 7.687], [1.953, 10.847, 7.272]], "O": [[10.66, 2.396, 0.21], [3.458, 3.303, 3.135], [2.392, 9.745, 10.087], [10.077, 1.228, 3.343], [4.492, 1.941, 0.764], [9.261, 6.408, 9.404], [11.35, 1.976, 7.339], [11.072, 3.346, 4.695], [9.228, 10.12, 5.783], [1.871, 7.627, 1.619], [7.692, 10.615, 11.473], [11.549, 9.34, 3.498], [10.722, 8.577, 10.837], [8.591, 3.353, 3.182], [9.931, 5.218, 0.692], [10.658, 9.203, 8.025], [7.823, 1.944, 11.559], [4.704, 7.769, 2.53], [8.059, 10.717, 2.93], [4.194, 0.88, 6.287], [1.803, 8.046, 7.85], [6.1, 1.976, 8.056], [8.805, 2.81, 8.603], [3.462, 3.94, 7.574], [1.942, 2.143, 5.89], [7.777, 9.312, 8.392], [0.556, 4.547, 6.981], [1.446, 5.624, 4.719], [7.567, 7.603, 4.962], [1.38, 4.572, 1.504], [4.366, 5.562, 5.188], [3.97, 10.496, 1.221], [3.69, 1.714, 9.181], [8.844, 1.83, 5.954], [3.631, 5.485, 0.587], [2.843, 8.19, 5.056], [5.32, 10.359, 3.747], [3.916, 6.129, 9.405], [11.174, 11.332, 0.52], [1.153, 0.923, 10.239], [5.879, 1.811, 3.999], [10.473, 6.12, 3.407], [10.884, 7.213, 6.319], [2.397, 3.553, 10.837], [6.297, 10.157, 6.291], [6.112, 4.896, 2.667], [6.586, 4.408, 11.371], [5.939, 7.688, 10.486]]}}, "structure_relaxed_by_dft": {"cubic_cell_side_angstrom": 11.621, "positions_angstrom": {"Al": [[2.462, 0.407, 5.983], [0.432, 3.019, 6.118], [9.505, 2.497, 4.461], [9.199, 10.128, 7.557], [4.718, 0.872, 7.968], [9.69, 1.596, 7.609], [5.444, 6.926, 8.884], [6.032, 9.651, 7.953], [1.992, 5.093, 11.515], [0.379, 1.265, 0.141]], "Hf": [[3.158, 9.584, 8.238], [2.832, 2.975, 1.275], [11.068, 5.562, 5.285]], "La": [[11.426, 6.999, 8.921], [1.691, 2.675, 8.689], [7.421, 0.61, 9.666], [11.558, 10.539, 9.697], [9.064, 0.443, 1.162], [7.192, 0.022, 4.962], [0.65, 9.198, 5.976], [11.275, 7.152, 1.069], [3.105, 5.819, 3.155], [2.734, 9.181, 2.973], [3.084, 7.717, 11.137], [8.098, 5.702, 3.593], [8.367, 8.369, 10.742], [8.389, 6.988, 7.137], [7.415, 3.723, 6.995], [6.48, 2.918, 1.819], [5.955, 6.348, 0.874], [8.817, 4.189, 10.589], [5.28, 8.287, 5.151], [4.831, 3.995, 9.62], [9.26, 8.857, 3.77], [6.284, 9.638, 1.695], [2.81, 6.117, 6.839], [0.321, 11.596, 3.033], [4.16, 3.21, 5.426], [4.058, 0.569, 3.124], [10.925, 3.728, 2.105], [3.447, 0.151, 10.955]], "N": [[6.543, 5.546, 8.198], [8.983, 5.118, 5.783], [2.195, 11.31, 4.315], [9.403, 0.044, 8.506], [7.925, 7.838, 1.536], [4.977, 10.888, 8.862], [1.122, 6.427, 10.754], [1.646, 1.407, 1.475], [4.85, 8.232, 7.679], [1.937, 10.872, 7.306]], "O": [[10.673, 2.409, 0.204], [3.462, 3.3, 3.145], [2.388, 9.745, 10.098], [10.109, 1.268, 3.332], [4.499, 1.916, 0.793], [9.263, 6.38, 9.419], [11.352, 1.982, 7.341], [11.063, 3.365, 4.715], [9.245, 10.098, 5.786], [1.874, 7.616, 1.597], [7.708, 10.616, 11.455], [11.559, 9.314, 3.49], [10.732, 8.566, 10.84], [8.573, 3.349, 3.205], [9.918, 5.195, 0.731], [10.613, 9.167, 8.043], [7.804, 1.925, 11.586], [4.683, 7.776, 2.513], [8.061, 10.725, 2.923], [4.174, 0.882, 6.284], [1.802, 8.075, 7.851], [6.119, 1.96, 8.015], [8.821, 2.804, 8.613], [3.479, 3.95, 7.576], [1.94, 2.162, 5.913], [7.758, 9.307, 8.389], [0.543, 4.575, 7.015], [1.453, 5.581, 4.721], [7.551, 7.614, 4.94], [1.387, 4.567, 1.502], [4.375, 5.567, 5.192], [3.953, 10.506, 1.235], [3.737, 1.725, 9.186], [8.852, 1.819, 5.958], [3.649, 5.434, 0.572], [2.828, 8.169, 5.028], [5.333, 10.351, 3.75], [3.919, 6.131, 9.398], [11.169, 11.337, 0.496], [1.16, 0.923, 10.229], [5.892, 1.795, 3.976], [10.472, 6.143, 3.41], [10.896, 7.237, 6.293], [2.401, 3.523, 10.836], [6.291, 10.175, 6.31], [6.1, 4.926, 2.664], [6.598, 4.41, 11.371], [5.924, 7.707, 10.472]]}}, "run_times": ["melt and quench on the learned potential PET-MAD-S 1.6 (with VASP's single points, to correct its pressure), 6 runs (99 to 104 atoms): 7,066 to 13,820 s each on 4 vCPUs (AMD EPYC).", "r²SCAN+rVV10 relaxation in VASP, 6 runs (99 to 104 atoms): 548 to 3,803 s each on 16 vCPUs (AMD EPYC, Intel Xeon).", "r²SCAN response to a field in VASP, 4 runs (99 to 104 atoms): 3,234 to 5,434 s each on 16 vCPUs (AMD EPYC, Intel Xeon).", "r²SCAN+rVV10 force constants in VASP, 4 runs (99 to 104 atoms): 1,208 to 1,688 s each on 16 vCPUs (AMD EPYC, Intel Xeon).", "r²SCAN+rVV10 elastic constants in VASP, 6 runs (99 to 104 atoms): 2,039 to 4,513 s each on 16 vCPUs (AMD EPYC, Intel Xeon).", "HSE06 levels in VASP, 4 runs (99 to 104 atoms): 453 to 599 s each on 16 vCPUs (AMD EPYC, Intel Xeon).", "r²SCAN optical spectrum in VASP, 4 runs (99 to 104 atoms): 1,643 to 2,189 s each on 16 vCPUs (AMD EPYC).", "r²SCAN response to a field in VASP (again, by damped steps, as the Born charges had missed their sum rule) (104 atoms): 8,112 s on 16 vCPUs (AMD EPYC)."]}